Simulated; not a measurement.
{"formula": "Sr2MnPdO6", "space_group": "R-3", "property": "relaxed structure and formation energy", "method": {"name": "r²SCAN+U (U = 1.7 eV on Mn)", "program": "dft", "known_error": "On oxides and halides with a U in our tests, it missed measured formation enthalpies by 0.03 eV per atom and volumes by 1% on average. Its competing phases and elements may have used any of our builds. Put on one zero, their energies agreed within 0.13 meV per atom in nine of ten, but about one magnetic run in fifty ended in another state."}, "notes": ["A learned potential took the relaxation's first steps, and DFT finished it. No distortion of lower symmetry was looked for, except any that an order of spins or orbitals brings, so the crystal may be unstable against one.", "The hull is built from a list of measured and predicted phases of these elements, in the same method. Most of those were relaxed by a learned potential and then loosely by DFT, which in a few left the potential's cell as it was.", "The energies of the metals with a U, and of O₂, F₂ and Cl₂, each have a shift that is fitted to measured formation enthalpies.", "Our list of phases has no other structure of this formula, so none was compared.", "In our tests on oxides, the gap in r²SCAN with a U missed measured ones by 0.5 eV on average, and was about as often too wide as too narrow.", "r²SCAN+U can choose the wrong magnetic order, or give one to a crystal that really has none."], "caution": "Some of these results are doubtful; see the notes after them.", "values": {"formation_energy_eV_per_atom": -2.069, "energy_above_hull_meV_per_atom": 64, "band_gap_eV": 0.17, "gap_is_direct": false, "least_direct_gap_eV": 0.35, "density_g_per_cm3": 6.14, "volume_Å3_per_atom": 11.7, "magnetic_order": "ferromagnetic", "kind_of_order_is_decided_in_this_method": true, "net_moment_μB_per_formula_unit": 3.0, "dimensions_of_bonding": 3, "is_polar": false, "nearest_neighbours_Å": {"Mn–O": 1.92, "Pd–O": 2.01, "Sr–O": 2.46}, "neighbours": {"Sr": "12 O (9 at 2.46 to 2.74 and 3 at 3.08 Å) [distorted SrO₁₂ cuboctahedron]", "Mn": "6 O at 1.92 Å [MnO₆ octahedron]", "Pd": "6 O at 2.01 Å [PdO₆ octahedron]", "O": "1 Mn at 1.92 Å, 1 Pd at 2.01 Å (Mn–O–Pd 162°) and 4 Sr (3 at 2.46 to 2.74 and 1 at 3.08 Å)"}, "shortest_distances_of_other_pairs_Å": {"Sr–Pd": 3.3, "Sr–Mn": 3.3, "Sr–Sr": 3.88, "Mn–Pd": 3.88}, "lowest_mixture_of_other_formulas": [{"formula": "SrMnO3", "space_group": "C222_1", "share_of_atoms": 0.5, "formation_energy_eV_per_atom": -2.551, "structure_is_from": "the Materials Project"}, {"formula": "Sr2Pd3O8", "space_group": "C2/m", "share_of_atoms": 0.3, "formation_energy_eV_per_atom": -1.48, "structure_is_from": "Alexandria"}, {"formula": "Sr7Pd4O15", "space_group": "Pc", "share_of_atoms": 0.2, "formation_energy_eV_per_atom": -2.07, "structure_is_by_analogy": true}], "energy_above_that_mixture_meV_per_atom": 64}, "structure": {"cell": {"a": 5.54, "c": 13.202}, "sites": [["Sr", "6c", 0, 0, 0.2501], ["Mn", "3a", 0, 0, 0], ["Pd", "3b", 0, 0, 0.5], ["O", "18f", 0.0092, 0.4493, 0.7482]], "relaxed_in": "r²SCAN+U (U = 1.7 eV on Mn)", "before_relaxation": {"source": "a calculated one from the Alexandria database", "space_group": "R-3", "cell": {"a": 5.649, "c": 13.379}, "sites": [["Sr", "6c", 0, 0, 0.2502], ["Mn", "3a", 0, 0, 0], ["Pd", "3b", 0, 0, 0.5], ["O", "18f", 0.0079, 0.4423, 0.7482]]}}, "notes_on_the_results": {"notes": ["Through its 12 O, Sr shares faces with 6 Sr, 4 Mn and 4 Pd, and corners with 12 Sr. Through its 6 O, Mn shares faces with 8 Sr, and corners with 6 Pd. Through its 6 O, Pd shares faces with 8 Sr, and corners with 6 Mn.", "The formation energy is relative to fcc Sr (ferromagnetic in r²SCAN, unlike the real metal; the moments lower that metal by about 8 meV per Sr atom), Mn's fitted energy, fcc Pd (ferromagnetic in r²SCAN, unlike the real metal; the moments lower that metal by about 10 meV per Pd atom) and O₂'s fitted energy.", "Occupations of the d shells' natural orbitals, out of 1 for each spin, with U = 1.7 eV on Mn: Mn, majority 0.99 × 3, 0.51 × 2 and minority 0.29 × 2, 0.15 × 3.", "The electrons with a U may settle in several states, and this is the lowest that a search found in this cell.", "The band gap runs from the top of the valence bands at a point near k = (0.15, 0.36, 0.97) in the minority spin to the bottom of the conduction bands at a point near k = (0.03, 0.27, 0.52) in the other. The least direct gap within one spin lies at a point near k = (0.09, 0.33, 0.79). Here k is in the reciprocal axes of the conventional cell."]}, "run_times": {"relaxation_and_ground_state": ["The learned potential PET-OMat, first guess at the structure, which DFT may not use (10 atoms): 14 s on 4 vCPUs (AMD EPYC).", "r²SCAN+U single point, 18 runs (10 atoms): from 7 s (50 k-points, spin-polarised, light settings) to 20 s (7×7×7 k-mesh, spin-polarised) on 4 vCPUs (AMD EPYC), summing to 3.7 min.", "r²SCAN+U single point, 9 runs (spin-polarised): from 8 s (20 atoms, 108 k-points, light settings) to 39 s (40 atoms, 64 k-points, light settings) on 16 vCPUs (AMD EPYC), summing to 2.7 min.", "r²SCAN+U search for the lowest filling of the orbitals, 2 runs (10 atoms, 3×3×3 k-mesh, spin-polarised, light settings): 6 s each on 4 vCPUs (AMD EPYC).", "r²SCAN+U relaxation (10 atoms, 162 k-points, spin-polarised, 5 steps): 12 s on 16 vCPUs (AMD EPYC).", "r²SCAN+U single point with band energies, 3 runs (10 atoms, 400 k-points, spin-polarised): from 9 s (bands at 45 k-points) to 14 s (bands at 173 k-points) on 16 vCPUs (AMD EPYC), summing to 33 s.", "Together these used 71 vCPU-minutes."]}}